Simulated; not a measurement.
{"formula": "LaFe2Co2B", "space_group": "Cmm2", "property": "electric field gradients and quadrupole couplings", "method": {"name": "r²SCAN", "program": "dft", "known_error": "In our tests on 74 crystals, none a known magnet or with a U, 83 quadrupole couplings lay typically 10% from the measured ones, but small ones can be far off, and in four salts with nearly degenerate d orbitals Fe's Mössbauer splittings were mostly 1.6 to 3 times too large."}, "notes": ["The gradients are for atoms at rest. Vzz is the tensor's principal value of largest size. A coupling is the size of eQVzz/h, for the isotope's tabulated quadrupole moment Q (Stone, IAEA, INDC(NDS)-0833, 2021). A site's number counts its element's sites in the structure's order.", "The gradients are those of the magnetic state, whose order, uneven filling of the orbitals or slight distortion can give a site a gradient or an asymmetry that the structure's symmetry forbids. Where it makes a site's atoms differ, the largest is given. An NQR line leaves out the hyperfine field of that order, which would split it.", "The remaining notes are on the crystal's structure and ground state.", "r²SCAN puts the magnetic metals Cr, Fe and Co too low in energy beside many of their compounds, so one that has been made can seem unstable, most of all where that element is among its competing phases.", "r²SCAN can give a metal moments that are too large, or that the real one lacks, and can choose the wrong order."], "values": {"sites": {"La1": {"Vzz_1e21_V_per_m2": 12.2, "asymmetry": 0.1, "isotope": "139La", "quadrupole_coupling_size_MHz": 60.9, "highest_NQR_line_MHz": 13.0}, "La2": {"Vzz_1e21_V_per_m2": 30.0, "asymmetry": 0.05, "isotope": "139La", "quadrupole_coupling_size_MHz": 149, "highest_NQR_line_MHz": 32.0}, "Fe1": {"Vzz_1e21_V_per_m2": 7.17, "asymmetry": 0.38}, "Fe2": {"Vzz_1e21_V_per_m2": -8.45, "asymmetry": 0.01}, "Co1": {"Vzz_1e21_V_per_m2": -3.55, "asymmetry": 0.34, "isotope": "59Co", "quadrupole_coupling_size_MHz": 36.1, "highest_NQR_line_MHz": 7.64}, "Co2": {"Vzz_1e21_V_per_m2": 5.14, "asymmetry": 0.68, "isotope": "59Co", "quadrupole_coupling_size_MHz": 52.2, "highest_NQR_line_MHz": 10.6}, "Co3": {"Vzz_1e21_V_per_m2": 2.39, "asymmetry": 0.79, "isotope": "59Co", "quadrupole_coupling_size_MHz": 24.3, "highest_NQR_line_MHz": 4.86}, "B": {"Vzz_1e21_V_per_m2": -0.08, "asymmetry": 0.11, "Vzz_axis": "along c", "isotope": "11B", "quadrupole_coupling_size_MHz": 0.075, "highest_NQR_line_MHz": 0.038}}}, "structure": {"cell": {"a": 5.292, "b": 8.953, "c": 6.903}, "sites": [["La", "2a", 0, 0, 0], ["La", "2a", 0, 0, 0.4867], ["Fe", "4c", 0.25, 0.25, 0.7097], ["Fe", "4e", 0, 0.3356, 1.0073], ["Co", "2b", 0, 0.5, 0.2861], ["Co", "2b", 0, 0.5, 0.7097], ["Co", "4c", 0.25, 0.25, 0.2898], ["B", "4e", 0, 0.3342, 0.4942]], "relaxed_in": "r²SCAN", "starting_structure": "a guess, made by putting other elements into another crystal's structure, and relaxing or resizing it with learned potentials"}, "ground_state": {"method": "r²SCAN", "program": "dft", "energy_above_hull_meV_per_atom": 175, "magnetic_order": "antiferromagnetic"}, "notes_on_the_results": {"notes": ["Among the atoms of B, Vzz lies along 2 different directions.", "By Löwdin's projections, B's p orbital along the axis of Vzz holds 1.00 electrons, and the two across it 0.94 each on average. These counts move charge from anions to cations, so they compare only between sites with like neighbours, and to about 0.03 electron. In our tests an imbalance of under 0.2 electron followed the gradient poorly.", "At La1, La2, Fe1, Fe2, Co1, Co2 and Co3, a coarser mesh of k-points may change the gradient by up to a quarter, or by 0.04 × 10²¹ V/m² where it is small."]}, "run_times": {"this_property": ["r²SCAN single point with electric field gradients, 2 runs (24 atoms, spin-polarised): 5.2 min (576 k-points) and 7.1 min (300 k-points) on 16 vCPUs.", "r²SCAN single point (24 atoms, 300 k-points, spin-polarised): 8.2 min on 16 vCPUs (Intel Xeon).", "Together these used 5.5 vCPU-hours."]}}